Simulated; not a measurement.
{"formula": "TiVW2", "space_group": "F-43m", "property": "magnetic ground state among collinear orders", "method": {"name": "r²SCAN", "program": "dft", "known_error": "On metals of V to Ni other than oxides and halides in our tests, it told rightly whether a magnet has a net moment or is an antiferromagnet in 82 of 96, made strong magnets' net moments 14% too large on average, and gave moments to 13 of 22 that have no magnetic order. Its competing phases and elements may have used any of our builds. Put on one zero, their energies agreed within 0.13 meV per atom in nine of ten, but about one magnetic run in fifty ended in another state."}, "notes": ["The moments are spins alone, and a site's is that within a sphere whose radius is about 0.4 of its atom's shortest bond.", "A label such as W1 counts that element's sites, in the structure's order.", "The values with spin–orbit coupling rest on a further run, with no atom moved and the spins started along c. All the others leave it out.", "Plain r²SCAN's moments in the antiferromagnetic metals that we tested were about right where the measured ones are large, but 1 to 2 μB too high where those are about 2 μB or less. Plain r²SCAN also gives moments, small or large, to many metals that have no magnetic order."], "caution": "Some of these results are doubtful; see the notes after them.", "values": {"magnetic_order": "antiferromagnetic", "kind_of_order_is_decided_in_this_method": true, "net_moment_μB_per_formula_unit": 0.0, "site_moments_μB": {"Ti": [0.04, -0.04], "V": [1.33, -1.33], "W1": [0.12, -0.12], "W2": [0.05, -0.05]}, "with_spin_orbit": {"sizes_of_spin_moments_μB": {"V": 1.3}}, "without_it_on_the_same_k_points": {"sizes_of_spin_moments_μB": {"V": 1.3}}, "list_of_orders": [{"order": "the ground state's order (spins opposed in half of the V–V pairs at 4.44 Å and all at 6.28 Å)", "energy_meV_per_magnetic_atom": -27}, {"order": "parallel spins", "energy_meV_per_magnetic_atom": 0}, {"order": "spins opposed in 2/3 of the V–V pairs at 4.44 Å and 1/3 at 6.28 Å", "energy_meV_per_magnetic_atom": 25}, {"order": "spins opposed in 2/3 of the V–V pairs at 4.44 Å and none at 6.28 Å (0.7 μB on V)", "energy_meV_per_magnetic_atom": 59}]}, "structure": {"cell": {"a": 6.279}, "sites": [["Ti", "4a", 0, 0, 0], ["V", "4c", 0.25, 0.25, 0.25], ["W", "4b", 0.5, 0.5, 0.5], ["W", "4d", 0.75, 0.75, 0.75]], "relaxed_in": "r²SCAN", "starting_structure": "a calculated one from the Open Quantum Materials Database"}, "ground_state": {"method": "r²SCAN", "program": "dft", "energy_above_hull_meV_per_atom": 28}, "notes_on_the_results": {"notes": ["By their coarse meshes of k-points, the list's energies can be several meV off.", "Spins are opposed in half of the V–V pairs at 4.44 Å and in all at 6.28 Å. The spins form alternating (111) layers, 3.6 Å apart.", "This is the lowest state found from six collinear starts. The list's distances and energies, per V, are from rougher runs with fewer k-points, on the structure relaxed from parallel spins. With the two compared states relaxed and with the full k-points, this state lies 24 meV per V below parallel spins. The list leaves out the state without moments, which lies at +64.", "In its magnetic order, a distortion strains the crystal by up to 0.4%, which is averaged out in the structure that is given."]}}